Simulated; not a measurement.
{"reaction": "Ir(CO)3(NO) → Ir(CO)2(NO) + CO", "what": "Loss of CO from tricarbonyl(nitrosyl)iridium as a neutral molecule, in the gas", "ligands": {"CO": "carbonyl", "NO": "nitrosyl"}, "about": "Each species is calculated as one uncharged molecule in vacuum, in its lowest form found, whatever its form in a real solid, liquid or vapour. Molecules are chosen to fill series, and some have never been made.", "series": ["Loss of CO from M(CO)3(NO) as a neutral molecule, in the gas"], "method": {"program": "The DFT code, in Gaussian basis sets, with all electrons and scalar relativity (X2C).", "structures": "Shapes, conformers and spins were searched with the learned potential OrbMol-v2. The lowest few of each spin were then relaxed in PBE0-D3(BJ), which also gave the harmonic vibrations. That used x2c-TZVPPall on C and H, and the energies' basis on other atoms.", "energies": "Single points on those structures, each with a search for lower electronic states, in x2c-TZVPPall (quadruple zeta from K on) with added diffuse functions, and with no counterpoise correction. Open shells are unrestricted, and so is a singlet where that lowers it. Each species has the spin that is lowest in ωB97M-V, which is the main method. ωB97M(2) is a double hybrid. Its second-order term can fail badly for a partly filled d shell, above all in the first row.", "CCSD(T)": "On restricted Hartree–Fock orbitals, in x2c-TZVPPall, plus MP2's change on going to x2c-QZVPPall with added diffuse functions. Hf to Hg instead have cc-pwCVTZ-PP and cc-pwCVQZ-PP, with core potentials. The valence is correlated, with any shells just under it, and the rest is frozen. It isn't extrapolated to a complete basis.", "thermal_terms": "An ideal gas at 1 bar, of rigid rotors with PBE0-D3(BJ)'s unscaled harmonic vibrations. The entropy of modes under about 100 cm⁻¹ is damped by Grimme's formula. Only one conformer counts, so entropies and free energies of floppy molecules are rough. All the methods share these terms, and the spin–orbit shift.", "charges_and_bond_orders": "Intrinsic charges and spin populations come from the DFT code's own form of intrinsic atomic orbitals, and bond orders are Wiberg–Mayer indices in similar orbitals.", "spin_orbit_coupling": "Its shift is that of self-consistent two-component PBE0, in a triple-zeta basis with spin–orbit core potentials on heavy atoms. A light degenerate radical has its first-order lowering instead, and a free F, Cl or Br atom has its hydride's shift plus that lowering (an atom's from the DFT code's built-in PBE atom)."}, "check_against_measurements": "This reaction counts as unchecked, as the check had too few cases like it. On 25 measured binding enthalpies of neutral ligands (mostly CO on transition metals, and amines and ethers on group 13), ωB97M-V is off by a mean of 13 kJ/mol (12%), and misses the marks that were set beforehand.", "check_of_the_search": "Of 139 random reactions that were searched again, with 2.5 times the effort and other random starts, 0 of 263 species and 2 of 32 saddles came out over 4 kJ/mol lower. The largest fall in a barrier was 41 kJ/mol (13%). The reaction enthalpies moved by a mean of 0.1 kJ/mol (0.04%). That leaves out 1 whose repeat hadn't ended.", "products_less_reactants": {"enthalpy_at_298_K_kJ_per_mol": {"ωB97M-V": 110.9, "PBE0-D3(BJ)": 135.8, "r²SCAN-D4": 147.3, "ωB97M(2)": 132.9, "CCSD(T)": 113.2}, "agreement": "The 5 values agree on its sign. They span 36 kJ/mol, or 33% of ωB97M-V's.", "its_parts_kJ_per_mol": {"ωB97M-V electronic energy": 117.5, "spin–orbit shift": -0.1, "PBE0-D3(BJ) zero-point energy": -9.5, "heating to 298 K": 3.0}, "PBE0-D3(BJ)_entropy_at_298_K_J_per_mol_K": 163, "ωB97M-V_Gibbs_energy_at_1_bar_kJ_per_mol": {"298 K": 62, "500 K": 28, "700 K": -5}, "D3(BJ)_dispersion's_part_of_PBE0's_value_kJ_per_mol": 7.6}, "the_broken_bond_in_PBE0-D3(BJ)": {"ligand": "CO", "distances_Å": {"Ir–C": 1.926}, "bond_order": 0.76, "relaxed_force_constant_N_per_m": 281, "ligand's_intrinsic_charge_e": -0.18, "ligand's_Bader_charge_e": -0.12, "electronic_energy_to_part_the_unrelaxed_fragments_kJ_per_mol": 193, "their_relaxation_afterwards_kJ_per_mol": {"the rest": -49, "the ligand": -1}}, "ceilings_on_the_rate": {"method": "A rough ceiling, as no path was searched: the equilibrium constant, times the rate at which the two products would rejoin if every collision of hard spheres 5 Å across did so, and at most kT/h. A barrier to rejoining, a change of spin or the need to line up makes the real rate lower, perhaps by powers of ten. It's the forward rate alone, in the high-pressure limit, so a small molecule at a reactor's pressure can be far slower, and a surface far faster. The rates aren't checked against measurements, and an error of 10 kJ/mol changes one 8-fold at 300 °C. The methods share their entropies, whose error can be tenfold too, and isn't in the spread.", "200 °C": {"log10_of_the_rate_per_s": {"ωB97M-V": 6.3, "PBE0-D3(BJ)": 3.5, "r²SCAN-D4": 2.2, "ωB97M(2)": 3.8, "CCSD(T)": 6.0}, "spread_across_methods_in_powers_of_ten": 4.0, "in_ωB97M-V": {"set_by": "the products' parting", "ΔH_kJ_per_mol": 110, "log10_of_the_prefactor_of_exp(−ΔH/RT)_per_s": 18.4}}, "300 °C": {"log10_of_the_rate_per_s": {"ωB97M-V": 8.4, "PBE0-D3(BJ)": 6.1, "r²SCAN-D4": 5.1, "ωB97M(2)": 6.4, "CCSD(T)": 8.2}, "spread_across_methods_in_powers_of_ten": 3.3, "in_ωB97M-V": {"set_by": "the products' parting", "ΔH_kJ_per_mol": 109, "log10_of_the_prefactor_of_exp(−ΔH/RT)_per_s": 18.3}}, "400 °C": {"log10_of_the_rate_per_s": {"ωB97M-V": 9.9, "PBE0-D3(BJ)": 7.9, "r²SCAN-D4": 7.0, "ωB97M(2)": 8.1, "CCSD(T)": 9.7}, "spread_across_methods_in_powers_of_ten": 2.8, "in_ωB97M-V": {"set_by": "the products' parting", "ΔH_kJ_per_mol": 108, "log10_of_the_prefactor_of_exp(−ΔH/RT)_per_s": 18.2}}}, "species": [{"species": "Ir(CO)3(NO)", "name": "tricarbonyl(nitrosyl)iridium", "formula": "C3IrNO4", "spin": "singlet", "starts_relaxed": {"by the learned potential": 16, "by DFT, until clearly higher": 2}, "in_PBE0-D3(BJ)": {"bonds_to_the_centre": [{"ligand": "CO", "count": 3, "distances_Å": {"Ir–C": 1.926}, "bond_order": 0.76, "relaxed_force_constant_N_per_m": 281, "ligand's_intrinsic_charge_e": -0.18}, {"ligand": "NO", "count": 1, "distances_Å": {"Ir–N": 1.78}, "bond_order": 1.15, "relaxed_force_constant_N_per_m": 547, "ligand's_intrinsic_charge_e": -0.31}], "angles_degrees": {"C–Ir–C": [98], "C–Ir–N": [119, 120]}, "centre's_charge_e": {"intrinsic": 0.84, "Bader": 0.72}, "dipole_moment_D": 0.46, "highest_filled_level_eV": -7.31, "orbital_gap_eV": 5.16, "zero_point_energy_kJ_per_mol": 85.8, "entropy_at_298_K_J_per_mol_K": 408, "strongest_harmonic_infrared_bands_[cm⁻¹,km/mol]": [[444, 168], [620, 131], [1907, 1445], [2122, 2107], [2186, 258]], "atoms_Å": "Ir 0.000 0.000 0.000; C -1.268 0.187 -1.437; O -2.018 0.260 -2.288; C -0.919 1.081 1.302; O -1.461 1.689 2.095; C 1.271 1.320 -0.594; O 2.047 2.074 -0.941; N 0.568 -1.624 0.457; O 0.934 -2.675 0.753"}}, {"species": "Ir(CO)2(NO)", "name": "dicarbonyl(nitrosyl)iridium", "formula": "C2IrNO3", "spin": "singlet", "starts_relaxed": {"by the learned potential": 16, "by DFT, until clearly higher": 5}, "in_PBE0-D3(BJ)": {"bonds_to_the_centre": [{"ligand": "CO", "count": 2, "distances_Å": {"Ir–C": 1.901}, "bond_order": 0.88, "relaxed_force_constant_N_per_m": 266, "ligand's_intrinsic_charge_e": -0.11}, {"ligand": "NO", "count": 1, "distances_Å": {"Ir–N": 1.77}, "bond_order": 1.19, "relaxed_force_constant_N_per_m": 525, "ligand's_intrinsic_charge_e": -0.19}], "angles_degrees": {"C–Ir–C": [99], "C–Ir–N": [130]}, "centre's_charge_e": {"intrinsic": 0.42, "Bader": 0.6}, "dipole_moment_D": 0.29, "highest_filled_level_eV": -7.35, "orbital_gap_eV": 3.6, "zero_point_energy_kJ_per_mol": 62.9, "entropy_at_298_K_J_per_mol_K": 373, "strongest_harmonic_infrared_bands_[cm⁻¹,km/mol]": [[476, 68], [515, 79], [1914, 1427], [2107, 1336], [2168, 386]], "atoms_Å": "Ir 0.000 0.000 0.000; C 0.782 1.119 1.323; O 1.206 1.846 2.089; C -0.065 -1.628 0.979; O -0.172 -2.619 1.529; N -0.723 0.419 -1.560; O -1.254 0.707 -2.541"}}, {"species": "CO", "name": "carbon monoxide", "formula": "CO", "smiles": "[C-]#[O+]", "spin": "singlet"}], "run_times": ["search over shapes, conformers and spins, with the learned potential OrbMol-v2, 3 runs (2 to 9 atoms): 11 to 39 s each on 4 vCPUs (AMD EPYC, Intel Xeon).", "PBE0-D3(BJ) relaxations and vibrations, in the DFT code (9 atoms): 376 s on 8 vCPUs (AMD EPYC).", "single points in four functionals, with PBE0's charges and bond orders, in the DFT code (9 atoms): 90 s on 8 vCPUs (AMD EPYC).", "PBE0-D3(BJ) relaxations and vibrations, in the DFT code, 2 runs (2 to 7 atoms): 6 to 1,316 s each on 4 vCPUs (AMD EPYC).", "single points in four functionals, with PBE0's charges and bond orders, in the DFT code, 2 runs (2 to 7 atoms): 9 to 193 s each on 4 vCPUs (AMD EPYC).", "PBE0 single points without and with spin–orbit coupling, in the DFT code, 3 runs (2 to 9 atoms): 3 to 11 s each on 4 vCPUs (AMD EPYC).", "CCSD(T) in a triple-zeta basis, and MP2 in a quadruple-zeta one, in the DFT code, 2 runs (7 to 9 atoms): 66 to 194 s each on 16 vCPUs (AMD EPYC).", "CCSD(T) in a triple-zeta basis, and MP2 in a quadruple-zeta one, in the DFT code (2 atoms): 3 s on 4 vCPUs (AMD EPYC).", "PBE0-D3(BJ) single points of the two unrelaxed fragments, in the DFT code (7 atoms): 20 s on 4 vCPUs (AMD EPYC)."]}